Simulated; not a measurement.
{"formula": "LaNi2As2", "space_group": "I4/mmm", "property": "optical response and colour of a metal", "method": {"name": "r²SCAN", "program": "dft", "known_error": "In our tests on 21 metals, its reflectance near 633 nm missed the measured one by 4 percentage points in the median, but by 19 to 28 in copper, TiN and AuAl₂, and in an earlier test by 38 in VN."}, "notes": ["The spectrum is that of independent particles, without local fields or spin–orbit coupling. The free electrons' damping isn't calculated, but taken as 0.1 eV. The transitions between bands are smeared by 0.1 eV, and their lifetimes, which would smooth peaks and dips, are left out.", "A reflectance is a flat surface's at normal incidence, and the colour is that of its mirror reflection in daylight. They and ε are means over polarisations. The film is free-standing and has that mean ε, and the sunlight is AM1.5G. The sphere is far smaller than the wavelength, and a value for a range is a mean over photon energy. The dip is the lowest clear local minimum from 390 to 750 nm, and its place is only rough.", "r²SCAN misplaces the f levels of La, so the transitions from or to them are unreliable.", "The lowest plasmon is taken as the first energy at which ε₁ rises through zero with an ε₂ under 2, or under 5 if that zero is sharp. The strongest peak of energy loss can lie far higher. Over 8 eV ε₁ often grazes zero, so the plasmon can be many eV wide, and another zero could have counted. Its energy hasn't been tested against measurement.", "The remaining notes are on the crystal's structure and ground state.", "A real form can lie above another if it is made at high pressure or temperature. DFT can also misrank two forms, as r²SCAN puts rutile above anatase, and hcp Co above bcc."], "caution": "The crystal's structure or ground state is in some doubt; see the notes after the results.", "structure": {"cell": {"a": 4.12, "c": 10.19}, "sites": [["La", "2a", 0, 0, 0], ["Ni", "4d", 0, 0.5, 0.25], ["As", "4e", 0, 0, 0.3627]], "relaxed_in": "r²SCAN", "starting_structure": "a calculated one from the Materials Project"}, "values": {"unscreened_plasma_energy_of_free_electrons_eV": 4.18, "least_unscreened_plasma_energy_over_polarisations_eV": 3.98, "polarisation_of_plasmon_and_onset": "along c", "lowest_plasmon_eV": 16.08, "interband_onset_eV": null, "reflectance_percent": {"450 nm": 46, "550 nm": 40, "633 nm": 54, "650 nm": 56}, "permittivity_at_633_nm": {"ε1": -0.76, "ε2": 11}, "dip_in_reflectance": {"wavelength_nm": 550, "reflectance_percent": 39}, "interband_ε2": {"0.5 eV": 52, "0.75 eV": 46, "1 eV": 30, "1.25 eV": 22, "1.5 eV": 16, "2 eV": 10, "3 eV": 8.1, "5 eV": 9.5}, "plasmonic_quality_−ε1/ε2_at_633_nm": 0.07, "colour_CIELAB": {"L*": 71, "a*": 9, "b*": -2, "C*": 9}, "sunlight_absorbed_by_an_opaque_piece_percent": 45, "daylight_through_a_10_nm_film_percent": 37, "width_of_hyperbolic_range_eV": 0.0, "absorption_of_a_small_sphere_in_water_um2_per_um3": {"400 to 700 nm": 21, "700 to 1350 nm": 6.0}, "mean_interband_ε2_from_800_to_2500_nm": 33}, "ground_state": {"method": "r²SCAN", "program": "dft", "energy_above_hull_meV_per_atom": 41, "magnetic_order": "none"}, "notes_on_the_results": {"notes": ["The free electrons' plasma energy is 4.18 eV (4.0 across c and 4.6 along c). The plasmon is given for light polarised along c, where the crystal conducts best. That polarisation's ε₁ first rises through zero at 2.25 eV, but with an ε₂ of 5.3 that is too damped to count as a plasmon. The lowest zero that is sharp, or has little loss, is the plasmon at 16.08 eV.", "Up to 8 eV, the mean ε₂ of the transitions between bands has local peaks of 53 at 0.6 eV, 14 at 2.6 eV, 11 at 4.8 eV and 12 at 6.0 eV. For light polarised along c, the ε₂ of the transitions between bands is already over 1 at 0.3 eV, the lowest energy that is looked at, so no onset is given. A clear window, in which it stays under 1 just above the plasmon, is looked for only where the plasmon lies under 5 eV.", "At 633 nm, by axis, ε is 2.2 + 14i across c and −6.6 + 4.2i along c. Depending on the polarisation, it reflects 45% across c and 70% along c, a contrast of 25 points.", "Between 0.5 and 5 eV, a small sphere of it in water absorbs with its most prominent peak at 2.06 eV, where its cross-section for each volume is 27 μm² per μm³ and ε is −3.7 + 4.1i for the polarisation that absorbs most. By 5 eV that cross-section has risen further, to 45. The sphere's plasmon needs ε₁ near −3.5 and a small ε₂.", "From 1.52 eV to 2.24 eV, ε₁ is negative for one polarisation and positive for another, and that is the widest of several such stretches. But to count as hyperbolic it has to be larger in size than ε₂ in both, and no such range is 0.05 eV wide. Within that stretch it comes nearest at 2.15 eV, where ε is 4.4 + 13i across c and −1.5 + 4.5i along c.", "The remaining notes are on the crystal's structure and ground state.", "The crystal lies 41 meV per atom above another structure of this formula, one from our own calculations in space group Pnma."]}, "run_times": {"this_property": ["r²SCAN single point with independent-particle optics (5 atoms, 864 k-points, 49 empty bands): 5.7 min on 4 vCPUs (AMD EPYC)."]}}